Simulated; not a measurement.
{"formula": "La3Fe2C6", "space_group": "P2_1/m", "property": "magnetic moments under pressure", "method": {"name": "r²SCAN, from cells of slightly less and more volume with the shape and atoms relaxed, at 0 K", "program": "dft", "known_error": "In our tests of r²SCAN on three strongly magnetic metals, the net moment's fall with pressure was within 12% of the measured one in two of them, but three times too small in YFe₂, and in 29 crystals whose d ln m/d ln V was 1 or more, another meta-GGA found no magnetic order in half, and typically differed by a factor of two in the rest."}, "notes": ["The remaining notes are on the crystal's structure and ground state.", "r²SCAN puts the magnetic metals Cr, Fe and Co too low in energy beside many of their compounds, so one that has been made can seem unstable, most of all where that element is among its competing phases.", "r²SCAN can give a metal moments that are too large, or that the real one lacks, and can choose the wrong order."], "caution": "The crystal's structure or ground state is in some doubt; see the notes after the results.", "structure": {"cell": {"a": 8.216, "b": 5.305, "c": 8.54, "beta": 117.49}, "sites": [["La", "2e", 0.0599, 0.25, 0.3856], ["La", "2e", 0.3078, 0.25, 0.9184], ["La", "2e", 0.6291, 0.25, 0.6948], ["Fe", "2a", 0, 0, 0], ["Fe", "2e", 0.6446, 0.25, 0.3139], ["C", "2e", 0.2191, 0.25, 0.1769], ["C", "2e", 0.4037, 0.25, 0.2615], ["C", "2e", 0.7102, 0.25, 0.1398], ["C", "2e", 0.8002, 0.25, 0.0419], ["C", "2e", 0.8275, 0.25, 0.5319], ["C", "2e", 0.9693, 0.25, 0.694]], "relaxed_in": "r²SCAN", "starting_structure": "a guess, made by putting other elements into a known structure and scaling its cell"}, "values": {"log_moment_slope_with_log_volume": 1.34, "hydrostatic_bulk_modulus_GPa": 84.2}, "ground_state": {"method": "r²SCAN", "program": "dft", "energy_above_hull_meV_per_atom": 48, "magnetic_order": "ferromagnetic", "kind_of_order_is_decided_in_this_method": false}, "notes_on_the_results": {"notes": ["With 2% less and more volume (steps of 0.02 in ln V), and the shape and atoms relaxed, in the same magnetic order, the pressure changes by +1.77 and −1.60 GPa, which is a bulk modulus of 84.2 GPa. Each 1% of volume changes a by 0.12%, b by 0.26% and c by 0.57%, and the angles too.", "The integral of the spin density's size, which is 0.40 μB per atom, changes by −2.47% when squeezed and by +2.89% when stretched, so d ln m/d ln V is 1.34. The net moment changes by −0.039 and +0.033 μB per formula unit.", "The remaining notes are on the crystal's structure and ground state.", "The crystal's relaxation began in space group P6_3/m with 22 atoms in the primitive cell, and didn't keep that symmetry.", "The magnetic order is undecided, since an order that lay near or below parallel spins in rougher runs has no final run on this structure."]}, "run_times": {"this_property": ["r²SCAN relaxation in a fixed cell, 9 runs (44 atoms, 144 k-points, spin-polarised): from 2.1 min (3 steps) to 9.0 min (5 steps) on 16 vCPUs, summing to 49 min."]}}